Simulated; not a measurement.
{"title": "Diffusion of Ir through CuAl₂, by Al vacancies", "series": ["Guests in CuAl₂, on the Al site", "Ir in intermetallic compounds, on a host atom's site"], "method": "Plane-wave PAW DFT in our DFT code, in a neutral periodic cell of the ideal crystal, of fixed size, at 0 K, with no zero-point energy or spin–orbit coupling. The learned potential PET-MAD-S 1.6 proposed starting structures, and gives none of the values. r²SCAN relaxed them with quicker settings: a 2×2×2 k-mesh, a smearing of 0.2 eV, coarser grids, larger cores for a host's late metals, and plane waves that fade out around 390 eV. r²SCAN's energies are single points at those structures, on a 6×6×5 mesh (interpolated from a coarser one) with that cutoff at 570 eV and a search for lower electronic and magnetic states, and are extrapolated from a smearing of 0.1 eV to none. PBEsol, RPBE and optB86b-vdW gave single points on the coarse mesh, with spin only where r²SCAN has moments and with those structures stretched to each one's own lattice, and take r²SCAN's correction for the mesh.", "search": "The potential found 25 forms and tried 144 paths between them. r²SCAN then made 28 relaxations, screened the saddles that could matter by single points, and made 20 climbing-image elastic bands, from bent starts. No saddle's vibrations were calculated. The search allows one vacancy, within 5.6 Å of the guest, and at most one host atom on a wrong site, so it leaves out clusters of vacancies. This is diffusion through the perfect lattice, while in a real film grain boundaries are often much faster.", "definitions": "The migration barrier is the highest saddle of the lowest path found on which the guest can travel without end, over the defect's lowest form. The pair has to travel as a whole, so the vacancy must also get round the guest, or leave it and come back. A binding energy is positive where the two attract. The activation energies are the highest saddle over the lone guest on its site, with and without the cost of making the vacancy, and hold at low temperature while few guests are paired. But where a vacancy costs less than the binding energy, most guests on these sites are paired in equilibrium, so the one with equilibrium vacancies counts from the pair, and equals the migration barrier. Clusters aren't allowed for. A guest that prefers another sort of site has to pay that difference too. A removed host atom goes to a reservoir at either of two limits. Each is where the host meets that pure element (face-centred cubic Cu; face-centred cubic Al) or, if that comes first, where the other element's vacancies cost nothing. Each method has its own limits, which are named as in r²SCAN. These are outer bounds, which ignore antisites, the host's other compounds and any that the guest would form. A relaxation volume is by how much the defect would swell the crystal at a fixed shape (which the bulk modulus also assumes), and directions are on the conventional cell's three axes.", "known_errors": "Against measurements, the main method's activation energies with equilibrium vacancies, taken at a pure element's chemical potential or midway between the two and not at these records' narrower limits, were 51% off on average (2.25 eV, and at worst 101% too high, for Mo in MoSi₂) for 10 cases in TiC, ZrC, NbC, NiAl, MoSi₂, TiSi₂, CoSi₂ and TiN, and 9 were too high. That misses our mark for the values. The other functionals erred alike. The cell's size and the search's limits explain a part. The rest, which wasn't tested, is probably that real samples are off stoichiometry, and diffuse by clusters of defects or along boundaries. So diffusion in a real film may be many decades faster. The barrier wasn't checked apart from the other terms. In tests, a final mesh 1.6 times as dense moved 9 barriers by 0.01 eV on average (0.4% of their size, and 0.03 eV at most), and 21 vacancies' formation energies by 0.03 eV on average (1.4% of their size, and 0.13 eV at most). Cells of twice the size moved 14 barriers by 0.09 eV on average (3.0% of their size, and 0.39 eV at most), and 12 vacancies' formation energies by 0.07 eV on average (2.3% of their size, and 0.29 eV at most). VASP in our DFT code's place moved 7 barriers by 0.01 eV on average (0.3% of their size, and 0.02 eV at most), and 4 vacancies' formation energies by 0.01 eV on average (0.3% of their size, and 0.02 eV at most). The search can miss a lower path or form. Of 53 routes that a test searched again, twice as hard and with other potentials, 4 ended with a saddle or a resting form over 0.1 eV lower, and 2 with one that much higher, by up to 23% of the barrier. Binding energies are less sure in proportion. The denser mesh moved 7 of them by 0.03 eV on average (9% of their size, and 0.06 eV at most), and the larger cells moved 10 by 0.04 eV (10%, and 0.14 eV at most).", "doubts": ["Some of these results are doubtful; see the notes after them."], "host": {"name": "CuAl₂", "structure": "the θ phase", "space_group": "I4/mcm (140)", "r²SCAN lattice constants, Å": [6.001, 6.001, 4.801], "r²SCAN bulk modulus, GPa": 114, "supercell": "96 sites, at least 12 Å from their images", "formation energy, eV per atom": {"r²SCAN": -0.16, "PBEsol": -0.17, "RPBE": -0.15, "optB86b-vdW": -0.16}, "r²SCAN mean Bader charges, e": {"Cu": -2.1, "Al": 1.05}, "r²SCAN chemical potentials, in eV from the pure elements'": {"Cu-rich": {"Cu": 0.0, "Al": -0.24}, "Al-rich": {"Cu": -0.48, "Al": 0.0}}}, "values": {"migration barrier, eV": {"r²SCAN": 1.17, "PBEsol": 1.1, "RPBE": 1.11, "optB86b-vdW": 1.09}, "vacancy's formation energy, eV": {"against pure Al": {"r²SCAN": 1.33, "PBEsol": 1.5, "RPBE": 1.3, "optB86b-vdW": 1.4}, "Cu-rich": {"r²SCAN": 1.08, "PBEsol": 1.24, "RPBE": 1.07, "optB86b-vdW": 1.16}, "Al-rich": {"r²SCAN": 1.33, "PBEsol": 1.5, "RPBE": 1.3, "optB86b-vdW": 1.4}}, "activation energy with equilibrium vacancies, eV": {"Cu-rich": {"PBEsol": 2.03, "RPBE": 1.7, "optB86b-vdW": 1.84}, "Al-rich": {"PBEsol": 2.29, "RPBE": 1.93, "optB86b-vdW": 2.08}}, "r²SCAN binding energy of a pair 4.88 Å apart, partly with the quicker settings, eV": -0.01, "the path's highest hop that moves the guest": {"in which": "the guest moves 2.77 Å", "its top over the lowest pair, eV": {"r²SCAN": 1.17, "PBEsol": 1.1, "RPBE": 1.11, "optB86b-vdW": 1.09}}, "directions": "That barrier is for travel in all three dimensions."}, "rates": {"about": "Each is log₁₀ of a rate in s⁻¹, as ν exp(−E/kT) with that functional's energy. ν is 2 THz, the frequency in a sine-shaped well of the limiting hop's r²SCAN height, length and mass. That leaves out the entropy and the number of equivalent hops, which can add two or more decades, and an error of 0.1 eV is 0.75 decades at 400 °C.", "one pair's passages over the highest saddle": {"100 °C": {"r²SCAN": -3.5, "PBEsol": -2.6, "RPBE": -2.8, "optB86b-vdW": -2.4}, "400 °C": {"r²SCAN": 3.5, "PBEsol": 4.0, "RPBE": 4.0, "optB86b-vdW": 4.1}, "800 °C": {"r²SCAN": 6.8, "PBEsol": 7.1, "RPBE": 7.1, "optB86b-vdW": 7.2}}}, "the lowest form, in r²SCAN": {"form": "The guest is on a site of Cu, 0.1 Å from its centre. Empty or shared site: Al (2.6 Å from the guest). An atom of Cu (2.7 Å from the guest) stands on a site of Al.", "guest's nearest atoms' distances, Å": {"Cu": [2.46, 2.51, 2.67], "Al": [2.49, 2.5, 2.51, 2.51, 2.52, 2.53]}, "guest's Bader charge, e": -3.57, "guest's Bader volume, Å³": 32.0, "guest's moment, μB": 0.0, "relaxation volume, Å³": -3.4}, "the highest saddle, in r²SCAN": {"on a hop in which": "the guest moves 2.77 Å", "guest's nearest atoms' distances, Å": {"Al": [2.41, 2.47, 2.57, 2.74, 2.94], "Cu": [2.51, 2.75, 2.83]}, "guest's moment, μB": 0.0, "relaxation volume, Å³": -10.9, "atoms around the guest (x y z from it, Å)": "Al 1.06 -1.48 -1.58; Al -0.06 1.89 -1.59; Cu -1.06 -0.46 2.23; Al -0.08 -2.39 0.94; Al 2.39 -0.94 0.95; Cu -0.94 -0.32 -2.57; Cu -1.90 1.71 1.21; Al -2.65 0.68 -1.07; Al 2.84 0.62 -1.45; Cu 1.93 2.61 -0.21; Al -1.94 -2.28 -1.39; Al -3.03 -1.29 1.01"}, "path": {"about": "Energies here are r²SCAN's with the quicker settings, over form A, which is the lowest with the final ones. These hops can be repeated without end, and each round advances the guest by 2.4 Å along [0 0 1] on average.", "forms": {"A": {"energy, eV": 0.0, "form": "The guest is on a site of Cu, 0.1 Å from its centre. Empty or shared site: Al (2.6 Å from the guest). An atom of Cu (2.7 Å from the guest) stands on a site of Al."}, "B": {"energy, eV": 0.17, "form": "The guest is on a site of Al, 0.48 Å from its centre. Empty or shared sites: Cu (2.8 Å from the guest), Al (3.2 Å from the guest). An atom of Cu (3.7 Å from the guest) stands on a site of Al. An atom of Al (2.6 Å from the guest) lies off the sites, 2.51 Å from an atom of Cu."}, "C": {"energy, eV": 0.02, "form": "The guest is on a site of Cu, 0.08 Å from its centre. Empty or shared site: Al (2.6 Å from the guest). An atom of Cu (2.7 Å from the guest) stands on a site of Al."}}, "hops": [{"from": "A", "to": "B", "in which": "the guest moves 2.77 Å", "top, eV": 1.21}, {"from": "B", "to": "B", "in which": "an atom of Cu moves 1.96 Å", "top, eV": 0.4}, {"from": "B", "to": "A", "in which": "the guest moves 2.77 Å", "top, eV": 1.21}, {"from": "A", "to": "C", "in which": "an atom of Al moves 2.52 Å", "top, eV": 0.37}, {"from": "C", "to": "C", "in which": "an atom of Cu moves 3.19 Å", "top, eV": 0.72}, {"from": "C", "to": "A", "in which": "an atom of Al moves 2.52 Å", "top, eV": 0.37}]}, "notes_on_the_results": {"doubts": ["With the quicker settings r²SCAN also found a structure 0.20 eV under the lowest pair, in which two or more host atoms are on wrong sites. It isn't counted.", "The host's atoms are arranged otherwise in the lowest pair than round the lone vacancy. The other methods take r²SCAN's choice for each, which may itself make their binding energies differ."]}, "run_times": ["r²SCAN relaxation of the perfect supercell, in our DFT code (96 atoms): 31 s on 16 vCPUs (AMD EPYC).", "r²SCAN single points at the full cutoff, on the fine mesh with a search for lower electronic states, and on the coarse mesh, in our DFT code, 9 runs (95 to 96 atoms): 417 to 1,140 s each on 16 vCPUs (AMD EPYC, Intel Xeon).", "single points in PBEsol, RPBE, optB86b-vdW, in our DFT code, 4 runs (95 to 96 atoms): 118 to 1,027 s each on 8 vCPUs (AMD EPYC, Intel Xeon).", "relaxations of a reference crystal or molecule in each functional, in our DFT code, 8 runs (1 to 6 atoms): 6 to 212 s each on 8 vCPUs (AMD EPYC).", "a search for forms and paths with the learned potential PET-MAD-S 1.6, which only proposes structures (95 atoms): 1,726 s on 8 vCPUs (Intel Xeon).", "a stretch of the search for the lowest path, which is many r²SCAN relaxations and elastic bands, in our DFT code, 2 runs (95 atoms): 1,706 to 2,966 s each on 16 vCPUs (AMD EPYC, Intel Xeon).", "a search for single sites' forms with the learned potential PET-MAD-S 1.6, which only proposes structures, 2 runs (95 to 96 atoms): 64 to 171 s each on 4 vCPUs (Intel Xeon).", "r²SCAN relaxations of one site, in our DFT code, 2 runs (95 to 96 atoms): 47 to 851 s each on 8 vCPUs (AMD EPYC, Intel Xeon)."]}